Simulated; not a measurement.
{"fragment": "H2O", "formula": "H2O", "covered_by": "chd*, 3 in the cell, or 1.9 a nm²", "abbreviations": {"chd": "1,3-cyclohexadiene, C6H8"}, "face": "Ru(0001)", "about": "Part of a network of reactions for the thermal atomic layer deposition of Ru on itself. The slab was cut from the crystal at rev-vdW-DF2's lattice (a = 2.711, c = 4.276 Å), and is 6.4 Å thick, with its lowest 50% of atoms held. In rev-vdW-DF2's tests of this slab with Cl, CO and an adatom, a finer k-mesh than the energies' moved an energy of adsorption by up to 0.01 eV (0.5%), a wider cell (where the site was the same) by 0.01 eV (0.6%), and more held layers by 0.07 eV (3.3%), where the percentages are of those energies' mean size.", "method": "Plane-wave PAW DFT in our DFT code. rev-vdW-DF2 made the structures and vibrations, from starts that learned potentials proposed, and r²SCAN+rVV10, optB88-vdW and RPBE are single points on those structures. optB88-vdW is close kin to rev-vdW-DF2, so their agreement shows little. RPBE has no dispersion, so it binds large fragments too weakly, to the slab and to each other. A star marks what is adsorbed. Energies are electronic, with no zero-point energy unless they say so. PET-MAD ran with D3 dispersion. The slab is Ru100, with its lowest 50 atoms held, in a cell of 1.59 nm² by 22.5 Å, with a dipole correction. Its k-mesh is 2×2 shifted for structures and 3×3 shifted for energies, which are extrapolated from a Gaussian smearing of 0.2 eV. Each energy had a search for lower electronic states. rev-vdW-DF2's also tested for a magnet, and the other methods have spin only where it found one. In a bond or a structure the slab's atoms are marked (s) and the layer's (l), and z is from the slab's highest atom under the layer alone. Atoms count as bonded within 1.22 times the sum of their covalent radii plus 0.1 Å, and hollows of different stacking aren't told apart. Wavenumbers are with the slab held still, so by the reduced mass the stretch of a bond to one of its atoms is too low, by up to about half where that atom is much the lighter. The layer is held still too, so the stretch of a heavy atom's bond to one of its light atoms can be several times too low. The layer's copies are spectators, and whatever the equation names is added to them. Every structure has that same count, which stay whole on the slab but are arranged anew, and its energy is taken against the layer alone, as its own search arranged it, which needn't be the lowest way. What is added can squeeze the spectators into the rest of a small cell, which can cost more than on a wide face at this coverage. Only a metal atom that is added, bare or in a complex, may bond to spectators, and not if one of its ligands is their like. Any other bond to one counts as another species, and so as another step. Whether such a layer would form, or last at a process's temperature, isn't tested here.", "the_layer_alone_in_rev-vdW-DF2": {"copies_by_their_bonds": {"C to 1 Ru (×3); C to 2 Ru; H to 1 Ru": 3}}, "known_errors": ["Against 9 binding energies of H, O and small molecules on Ru, Rh and Ir, derived from measurements, the mean absolute error was 0.33 eV (29% of the mean size) in rev-vdW-DF2, 0.49 (43%) in r²SCAN+rVV10, 0.33 (29%) in optB88-vdW and 0.29 (25%) in RPBE. In rev-vdW-DF2, all of them were too strong. RPBE's error is mostly that of NH₃ and two alkanes, which it binds too weakly or not at all. In rev-vdW-DF2, 7 differences between them of over 0.2 eV (0.61 on average) were 25% off, and 100% had the right sign. So rev-vdW-DF2 missed our pass mark (0.2 eV and 25%, with differences under 50% off and 85% right in sign). Trends between faces are barely tested. No measured case had a halogen, a precursor or a large ligand, or was on Mo or a compound.", "That check is of clean faces. Among spectators only two values were checked, water's binding among O on Ru and CO's barrier to burning among O on Rh (with 0.44 of a layer, against the measured 0.5), and the mean absolute error was 0.18 eV (20% of the mean size) in rev-vdW-DF2, 0.33 (37%) in r²SCAN+rVV10, 0.18 (21%) in optB88-vdW and 0.27 (30%) in RPBE. These are too few for a pass.", "A lower arrangement may exist. A fragment that is no step's reactant has seldom had such a start.", "Of 161 random states and tops on covered faces, a search twice as long from another seed found one lower by over 0.1 eV for 29 (18%), by 1.12 eV at most, and only a higher one for 25. It found one for 1 of the 2 that had none.", "In 14 random cases with no spin in the narrower cells, VASP's r²SCAN+rVV10 gave the saddles' heights over their two ends within 0.008 eV of this program's on average (1.0% of their mean size), and 0.04 eV at worst."], "search": "The learned potential PET-MAD relaxed 69 starts, and then 32 changes to the lowest. Another learned potential relaxed the lowest again. DFT relaxed 4 of the proposed structures.", "reaction": "H2O(g) → H2O*", "its_energy_eV": {"covered": {"rev-vdW-DF2": -0.52, "r²SCAN+rVV10": -0.64, "optB88-vdW": -0.52, "RPBE": -0.01, "range": "0.63 eV, 149% of their mean size (0.12 eV without RPBE)", "signs": "too near zero to tell"}, "clean": {"rev-vdW-DF2": -0.61, "r²SCAN+rVV10": -0.74, "optB88-vdW": -0.61, "RPBE": -0.17}}, "rise_from_the_clean_face_eV": {"rev-vdW-DF2": 0.09, "r²SCAN+rVV10": 0.1, "optB88-vdW": 0.09, "RPBE": 0.16, "range": "0.07 eV, 64% of their mean size (0.01 eV without RPBE)", "signs": "agree"}, "in_rev-vdW-DF2": {"bonded": "O to 1 Ru", "bonded_on_the_clean_face": "O to 1 Ru", "bonds_to_the_slab_Å": {"O1–Ru(s)": [2.39]}, "own_bonds_Å": {"O1–H2": 0.99, "O1–H3": 0.99}, "bader_charge_e": -0.03, "bader_charges_e": {"O1": -1.12, "H2": 0.54, "H3": 0.54}, "work_function_eV": {"the_layer_alone": 3.68, "with_it": 3.63}, "wavenumbers_cm-1": "102 138 180 215 450 553 1541 3396 3459", "to_the_nearest_spectators_Å": ["O1–H(l) 2.40", "H2–H(l) 2.86", "H3–H(l) 3.33"], "structure_Å": "O1 0.00 0.00 2.25; H2 0.35 -0.92 2.17; H3 -0.98 -0.13 2.22; Ru(s) 0.10 0.28 -0.12; H(l) 0.05 2.40 2.43; H(l) 3.19 -0.98 2.46; H(l) -3.89 1.48 2.43"}, "notes": ["Some of the clean face's values are from a cell of another width."], "run_times": ["a search for a fragment's layers with the learned potential PET-MAD (226 atoms): 4,389 s on 16 vCPUs (AMD EPYC).", "anneals by molecular dynamics, and relaxations with a learned potential, and not DFT (142 atoms): 111 s on one shared H100.", "relaxations with a learned potential, and not DFT, 2 runs (142 to 145 atoms): 1 to 2 s each on one shared H100.", "rev-vdW-DF2 relaxation of a slab in our DFT code, 8 runs (142 to 145 atoms): 220 to 708 s each on 16 vCPUs (AMD EPYC, Intel Xeon).", "rev-vdW-DF2 single point on a slab in our DFT code, with a search for lower electronic states, 4 runs (142 to 145 atoms): 122 to 1,672 s each on 16 vCPUs (AMD EPYC, Intel Xeon).", "a search for a fragment's poses with the learned potential PET-MAD (103 atoms): 114 s on 16 vCPUs (AMD EPYC).", "a search for a fragment's poses among spectators with the learned potential PET-MAD (145 atoms): 519 s on 16 vCPUs (AMD EPYC).", "r²SCAN+rVV10 single point on a slab in our DFT code, with a search for lower electronic states, 2 runs (142 to 145 atoms): 384 to 751 s each on 16 vCPUs (AMD EPYC, Intel Xeon).", "optB88-vdW single point on a slab in our DFT code, with a search for lower electronic states, 2 runs (142 to 145 atoms): 143 to 156 s each on 16 vCPUs (Intel Xeon).", "RPBE single point on a slab in our DFT code, with a search for lower electronic states, 2 runs (142 to 145 atoms): 93 to 170 s each on 16 vCPUs (AMD EPYC, Intel Xeon).", "rev-vdW-DF2 force constants of an adsorbate by finite differences in our DFT code (145 atoms): 656 s on 16 vCPUs (Intel Xeon)."]}